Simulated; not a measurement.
{"formula": "Li8NbO6", "space_group": "P-1", "property": "infrared spectrum", "method": {"name": "r²SCAN, from the harmonic vibrations at Γ and the Born charges, with those charges from Berry phases, and with the electronic permittivity in HSE06", "program": "dft", "known_error": "In our tests of r²SCAN on 200 measured infrared and Raman lines of 41 crystals, half of the frequencies were within 1.6% and nine in ten within 7%, soft ones worst, but no intensity was compared with a measurement; none of those tests was on a magnet."}, "notes": ["In our tests HSE06's electronic permittivity was 5% below the measured one in MnO, and 7 to 25% below PBEsol+U's in four oxides.", "By symmetry, the optical modes are 21Ag, seen in Raman spectra alone; and 21Au, seen in infrared spectra alone.", "Only a few kinds of bond are examined in naming a mode's motion, so it may also stretch others.", "The lines are at their harmonic, transverse frequencies. Stability away from Γ wasn't calculated. Intensities are areas, averaged over directions and for a mole of the formula as it's written. A relative one has the largest as 100, and is null where symmetry forbids the line. Only the main shares of the kinetic energy are given.", "The remaining notes are on the crystal's structure and ground state.", "r²SCAN can choose the wrong magnetic order, or give one to a crystal that really has none."], "caution": "Some of these results are doubtful; see the notes after them.", "values": {"infrared_active_lines": 21, "strongest_line_cm-1": 538, "its_intensity_km_per_mol": 1860, "total_intensity_km_per_mol": 9424, "highest_polar_longitudinal_frequency_cm-1": 801, "lines": [{"frequency_cm-1": 188, "symmetry": "Ag", "relative_intensity": null, "raman_active": true, "kinetic_energy": "Li 75%, O 25%"}, {"frequency_cm-1": 193, "symmetry": "Au", "relative_intensity": 37, "raman_active": false, "kinetic_energy": "Li 49%, O 36%"}, {"frequency_cm-1": 201, "symmetry": "Ag", "relative_intensity": null, "raman_active": true, "kinetic_energy": "O 66%, Li 34%"}, {"frequency_cm-1": 219, "symmetry": "Ag", "relative_intensity": null, "raman_active": true, "kinetic_energy": "O 58%, Li 42%"}, {"frequency_cm-1": 221, "symmetry": "Au", "relative_intensity": 20, "raman_active": false, "kinetic_energy": "Li 49%, O 26%, Nb 25%"}, {"frequency_cm-1": 247, "symmetry": "Au", "relative_intensity": 5, "raman_active": false, "kinetic_energy": "Li 41%, O 39%, Nb 20%"}, {"frequency_cm-1": 263, "symmetry": "Au", "relative_intensity": 19, "raman_active": false, "kinetic_energy": "Li 60%, Nb 21%, O 19%"}, {"frequency_cm-1": 265, "symmetry": "Ag", "relative_intensity": null, "raman_active": true, "kinetic_energy": "Li 54%, O 46%"}, {"frequency_cm-1": 266, "symmetry": "Au", "relative_intensity": 16, "raman_active": false, "kinetic_energy": "Li 51%, Nb 34%"}, {"frequency_cm-1": 301, "symmetry": "Ag", "relative_intensity": null, "raman_active": true, "kinetic_energy": "Li 56%, O 44%", "motion": "stretches Li–O"}, {"frequency_cm-1": 310, "symmetry": "Au", "relative_intensity": 5, "raman_active": false, "kinetic_energy": "O 69%, Li 16%"}, {"frequency_cm-1": 317, "symmetry": "Au", "relative_intensity": 36, "raman_active": false, "kinetic_energy": "O 59%, Li 34%"}, {"frequency_cm-1": 329, "symmetry": "Au", "relative_intensity": 53, "raman_active": false, "kinetic_energy": "O 60%, Li 26%"}, {"frequency_cm-1": 355, "symmetry": "Ag", "relative_intensity": null, "raman_active": true, "kinetic_energy": "O 65%, Li 35%"}, {"frequency_cm-1": 369, "symmetry": "Au", "relative_intensity": 8, "raman_active": false, "kinetic_energy": "O 55%, Li 43%"}, {"frequency_cm-1": 382, "symmetry": "Ag", "relative_intensity": null, "raman_active": true, "kinetic_energy": "Li 72%, O 28%"}, {"frequency_cm-1": 387, "symmetry": "Au", "relative_intensity": 4, "raman_active": false, "kinetic_energy": "Li 80%", "motion": "stretches Li–O"}, {"frequency_cm-1": 394, "symmetry": "Ag", "relative_intensity": null, "raman_active": true, "kinetic_energy": "Li 58%, O 42%"}, {"frequency_cm-1": 401, "symmetry": "Ag", "relative_intensity": null, "raman_active": true, "kinetic_energy": "O 68%, Li 32%"}, {"frequency_cm-1": 408, "symmetry": "Au", "relative_intensity": 6, "raman_active": false, "kinetic_energy": "Li 81%", "motion": "stretches Li–O"}, {"frequency_cm-1": 417, "symmetry": "Ag", "relative_intensity": null, "raman_active": true, "kinetic_energy": "O 74%, Li 26%"}, {"frequency_cm-1": 424, "symmetry": "Ag", "relative_intensity": null, "raman_active": true, "kinetic_energy": "Li 55%, O 45%"}, {"frequency_cm-1": 450, "symmetry": "Au", "relative_intensity": 25, "raman_active": false, "kinetic_energy": "O 60%, Li 40%", "motion": "stretches Li–O"}, {"frequency_cm-1": 455, "symmetry": "Ag", "relative_intensity": null, "raman_active": true, "kinetic_energy": "Li 57%, O 43%"}, {"frequency_cm-1": 460, "symmetry": "Au", "relative_intensity": 1, "raman_active": false, "kinetic_energy": "O 59%, Li 41%"}, {"frequency_cm-1": 463, "symmetry": "Au", "relative_intensity": 5, "raman_active": false, "kinetic_energy": "O 58%, Li 41%", "motion": "stretches Li–O"}, {"frequency_cm-1": 471, "symmetry": "Ag", "relative_intensity": null, "raman_active": true, "kinetic_energy": "Li 63%, O 37%", "motion": "stretches Li–O"}, {"frequency_cm-1": 490, "symmetry": "Ag", "relative_intensity": null, "raman_active": true, "kinetic_energy": "O 58%, Li 42%"}, {"frequency_cm-1": 506, "symmetry": "Au", "relative_intensity": 48, "raman_active": false, "kinetic_energy": "Li 55%, O 44%", "motion": "stretches Li–O"}, {"frequency_cm-1": 533, "symmetry": "Ag", "relative_intensity": null, "raman_active": true, "kinetic_energy": "Li 71%, O 29%", "motion": "stretches Li–O"}, {"frequency_cm-1": 538, "symmetry": "Au", "relative_intensity": 100, "raman_active": false, "kinetic_energy": "O 51%, Li 48%", "motion": "stretches Li–O"}, {"frequency_cm-1": 544, "symmetry": "Au", "relative_intensity": 92, "raman_active": false, "kinetic_energy": "O 52%, Li 47%", "motion": "stretches Li–O"}, {"frequency_cm-1": 545, "symmetry": "Ag", "relative_intensity": null, "raman_active": true, "kinetic_energy": "Li 78%, O 22%"}, {"frequency_cm-1": 553, "symmetry": "Ag", "relative_intensity": null, "raman_active": true, "kinetic_energy": "Li 54%, O 46%"}, {"frequency_cm-1": 574, "symmetry": "Au", "relative_intensity": 17, "raman_active": false, "kinetic_energy": "Li 59%, O 34%"}, {"frequency_cm-1": 614, "symmetry": "Ag", "relative_intensity": null, "raman_active": true, "kinetic_energy": "Li 96%", "motion": "stretches Li–O"}, {"frequency_cm-1": 617, "symmetry": "Au", "relative_intensity": 2, "raman_active": false, "kinetic_energy": "Li 91%", "motion": "stretches Li–O"}, {"frequency_cm-1": 623, "symmetry": "Ag", "relative_intensity": null, "raman_active": true, "kinetic_energy": "Li 97%", "motion": "stretches Li–O"}, {"frequency_cm-1": 630, "symmetry": "Au", "relative_intensity": 4, "raman_active": false, "kinetic_energy": "Li 93%", "motion": "stretches Li–O"}, {"frequency_cm-1": 637, "symmetry": "Au", "relative_intensity": 4, "raman_active": false, "kinetic_energy": "Li 86%", "motion": "stretches Li–O"}, {"frequency_cm-1": 653, "symmetry": "Ag", "relative_intensity": null, "raman_active": true, "kinetic_energy": "Li 90%", "motion": "stretches Li–O"}, {"frequency_cm-1": 687, "symmetry": "Ag", "relative_intensity": null, "raman_active": true, "kinetic_energy": "O 87%"}]}, "structure": {"cell": {"a": 5.331, "b": 5.453, "c": 5.923, "alpha": 91.2, "beta": 115.75, "gamma": 119.01}, "sites": [["Li", "2i", 0.1286, 0.2356, 0.6372], ["Li", "2i", 0.2632, 0.4962, 0.3672], ["Li", "2i", 0.2994, 0.6317, 0.9748], ["Li", "2i", 0.4115, 0.8973, 0.646], ["Nb", "1a", 0, 0, 0], ["O", "2i", 0.1297, 0.9055, 0.7539], ["O", "2i", 0.1565, 0.7626, 0.2436], ["O", "2i", 0.4812, 0.391, 0.2404]], "relaxed_in": "r²SCAN", "starting_structure": "a calculated one from the Open Quantum Materials Database"}, "ground_state": {"method": "r²SCAN", "program": "dft", "energy_above_hull_meV_per_atom": 57, "magnetic_order": "antiferromagnetic"}, "notes_on_the_results": {"notes": ["The second strongest line, at 544 cm⁻¹, is 92% as strong as the strongest, so a small error could make them change places.", "The Born charges, as means over directions and each element's atoms, are 1.01 for Li, 4.35 for Nb and −2.07 for O. A line's dipole needn't follow from the mean Born charges, since their principal values run from 0.69 to 1.26 for Li and from −3.25 to −1.45 for O.", "The remaining notes are on the crystal's structure and ground state.", "The crystal's relaxation began in space group R-3 with 15 atoms in the primitive cell, and didn't keep that symmetry.", "Without a U, the gap in r²SCAN of a compound with moments on an open d shell can be several times too narrow."]}, "run_times": {"this_property": ["r²SCAN finite-difference Γ-point phonons with their ground state (30 atoms, 144 k-points, spin-polarised): 21 min on 16 vCPUs (Intel Xeon).", "r²SCAN single point with Berry-phase polarisation, 46 runs (30 atoms, 210 k-points, spin-polarised): 22 s to 2.2 min each on 16 vCPUs, summing to 51 min.", "HSE06 single point (30 atoms, 32 k-points, spin-polarised): 42 s on 16 vCPUs (Intel Xeon).", "HSE06 DFPT permittivity and Born charges with their ground state (30 atoms, 32 k-points, further k-points of its own for the field's response, spin-polarised): 6.8 min on 32 vCPUs (Intel Xeon).", "Together these used 23 vCPU-hours."]}}